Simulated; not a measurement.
{"series": "Al0.67Sc0.33N with 4 X on cation sites and 4 Hf on cation sites, in a cell of 48 formula units, stress-free", "what_changes": "the element X", "about": "These values are gathered from the members' own records, and the series may have further members that aren't given here. A pair of members is compared in the methods that have both. The methods disagree on it if two put it in opposite orders, each by more than any stated margin, and it's otherwise too close to tell if one is within that margin. Signs are counted likewise. A percentage is null where the mean size is within the margin. Agreement between methods doesn't show that they're right.", "quantities": [{"quantity": "the rock salt phase's energy over the wurtzite phase's, in meV per formula unit", "methods_and_checks": ["DFT, from structures that the learned potential PET-MAD proposed. Each semilocal functional has its own relaxations, and any other method is a single point on those of r²SCAN+rVV10. Rock salt's cations are always quasi-random. The nearest checks against measurements follow, for r²SCAN+rVV10. The dopant's share past which rock salt is lower than wurtzite, against where it first appears in films: 33% off on 4 values (mark 25%). This missed our marks. It's 49% against 35 to 40% in AlScN, 37% against 58% in ZnMgO, and 19% against 30% in AlCrN."], "members": [{"member": "Mg", "note": "The wurtzite phase isn't kept in PBEsol and LDA.", "r²SCAN+rVV10": 1.4, "r²SCAN": 47.6, "HSE06": 17.6}, {"member": "Ca", "r²SCAN+rVV10": 44.4, "r²SCAN": 90.3, "PBEsol": -13.5, "LDA": -37.1, "HSE06": 65.5}, {"member": "Zn", "r²SCAN+rVV10": 49.7, "r²SCAN": 97.3, "PBEsol": -7.7, "LDA": -29.2, "HSE06": 67.6}], "agreement": {"margin": 2.0, "all methods": {"on_each_member's_sign": {"agree": 0, "disagree": 2, "too_close_to_tell": 1}, "on_each_pair's_order": {"agree": 3, "disagree": 0}}, "r²SCAN against r²SCAN+rVV10": {"on_each_member's_sign": {"agree": 2, "disagree": 0, "too_close_to_tell": 1}, "on_each_pair's_order": {"agree": 3, "disagree": 0}, "mean_difference": 46.6, "mean_absolute_difference_as_percent_of_the_mean_size": 146.3, "mean_absolute_difference_in_changes_between_members_as_percent_of_their_mean_size": 3.5}, "HSE06 against r²SCAN+rVV10": {"on_each_member's_sign": {"agree": 2, "disagree": 0, "too_close_to_tell": 1}, "on_each_pair's_order": {"agree": 3, "disagree": 0}, "mean_difference": 18.4, "mean_absolute_difference_as_percent_of_the_mean_size": 57.8, "mean_absolute_difference_in_changes_between_members_as_percent_of_their_mean_size": 10.1}, "PBEsol against r²SCAN+rVV10": {"on_each_member's_sign": {"agree": 0, "disagree": 2}, "on_each_pair's_order": {"agree": 1, "disagree": 0}, "mean_difference": -57.7, "mean_absolute_difference_as_percent_of_the_mean_size": 122.5, "mean_absolute_difference_in_changes_between_members_as_percent_of_their_mean_size": 9.4}, "LDA against r²SCAN+rVV10": {"on_each_member's_sign": {"agree": 0, "disagree": 2}, "on_each_pair's_order": {"agree": 1, "disagree": 0}, "mean_difference": -80.2, "mean_absolute_difference_as_percent_of_the_mean_size": 170.5, "mean_absolute_difference_in_changes_between_members_as_percent_of_their_mean_size": 49.1}}}, {"quantity": "the wurtzite phase's gap, in eV", "methods_and_checks": ["DFT, from structures that the learned potential PET-MAD proposed. Each semilocal functional has its own relaxations, and any other method is a single point on those of r²SCAN+rVV10. The gap counts a defect's level. The nearest checks against measurements follow. The HSE06 gap, against AlScN, AlBN, AlYN and ZnMgO films: 12% off on 13 values (mark 10%); the changes are 39% off; 7 of 8 go the right way. This missed our marks."], "members": [{"member": "Mg", "note": "The wurtzite phase isn't kept in PBEsol and LDA.", "r²SCAN+rVV10": 2.71, "r²SCAN": 2.74, "HSE06": 3.52}, {"member": "Ca", "r²SCAN+rVV10": 2.45, "r²SCAN": 2.47, "PBEsol": 2.11, "LDA": 2.03, "HSE06": 3.26}, {"member": "Zn", "r²SCAN+rVV10": 2.52, "r²SCAN": 2.55, "PBEsol": 2.16, "LDA": 2.07, "HSE06": 3.35}], "agreement": {"margin": 0.03, "all methods": {"on_each_member's_sign": {"agree": 3, "disagree": 0}, "on_each_pair's_order": {"agree": 3, "disagree": 0}}, "r²SCAN against r²SCAN+rVV10": {"on_each_member's_sign": {"agree": 3, "disagree": 0}, "on_each_pair's_order": {"agree": 3, "disagree": 0}, "mean_difference": 0.0267, "mean_absolute_difference_as_percent_of_the_mean_size": 1.0, "mean_absolute_difference_in_changes_between_members_as_percent_of_their_mean_size": 3.8}, "HSE06 against r²SCAN+rVV10": {"on_each_member's_sign": {"agree": 3, "disagree": 0}, "on_each_pair's_order": {"agree": 3, "disagree": 0}, "mean_difference": 0.817, "mean_absolute_difference_as_percent_of_the_mean_size": 31.9, "mean_absolute_difference_in_changes_between_members_as_percent_of_their_mean_size": 7.7}, "PBEsol against r²SCAN+rVV10": {"on_each_member's_sign": {"agree": 2, "disagree": 0}, "on_each_pair's_order": {"agree": 1, "disagree": 0}, "mean_difference": -0.35, "mean_absolute_difference_as_percent_of_the_mean_size": 14.1, "mean_absolute_difference_in_changes_between_members_as_percent_of_their_mean_size": 28.6}, "LDA against r²SCAN+rVV10": {"on_each_member's_sign": {"agree": 2, "disagree": 0}, "on_each_pair's_order": {"agree": 1, "disagree": 0}, "mean_difference": -0.435, "mean_absolute_difference_as_percent_of_the_mean_size": 17.5, "mean_absolute_difference_in_changes_between_members_as_percent_of_their_mean_size": 42.9}}}, {"quantity": "the barrier to uniform reversal by the layered hexagonal structure, in meV per formula unit", "methods_and_checks": ["DFT, from structures that the learned potential PET-MAD proposed. Each semilocal functional has its own relaxations, and any other method is a single point on those of r²SCAN+rVV10. A barrier is its top over the starting state, so it leaves out the larger climb from any lower structure on the way. Barriers have no measured values. The nearest checks against measurements follow, for r²SCAN+rVV10. The steepest slope of a uniform reversal's energy against its polarisation, in stress-free cells, against alloy films' coercive fields: 4.0 times as large on 9 values (mark 50%). This missed our marks. In clamped AlScN it's 6 times. Films switch by nuclei and moving walls. That slope's relative changes, against those of coercive fields: the changes are 39% off; 12 of 14 go the right way. This met our marks."], "members": [{"member": "Mg", "note": "The wurtzite phase isn't kept in PBEsol and LDA.", "r²SCAN+rVV10": 25.9, "r²SCAN": 33.5, "HSE06": 25.5}, {"member": "Ca", "note": "Its own record lists a doubt. In LDA the band by the layered hexagonal structure settled on another way than in r²SCAN+rVV10, so its top (17.9 meV per formula unit) isn't counted as this route's barrier.", "r²SCAN+rVV10": 52.7, "r²SCAN": 62.4, "PBEsol": 25.2, "HSE06": 52.5}, {"member": "Zn", "r²SCAN+rVV10": 46.4, "r²SCAN": 56.3, "PBEsol": 20.8, "LDA": 14.4, "HSE06": 45.5}], "agreement": {"margin": 2.0, "all methods": {"on_each_member's_sign": {"agree": 3, "disagree": 0}, "on_each_pair's_order": {"agree": 3, "disagree": 0}}, "r²SCAN against r²SCAN+rVV10": {"on_each_member's_sign": {"agree": 3, "disagree": 0}, "on_each_pair's_order": {"agree": 3, "disagree": 0}, "mean_difference": 9.07, "mean_absolute_difference_as_percent_of_the_mean_size": 21.8, "mean_absolute_difference_in_changes_between_members_as_percent_of_their_mean_size": 8.6}, "HSE06 against r²SCAN+rVV10": {"on_each_member's_sign": {"agree": 3, "disagree": 0}, "on_each_pair's_order": {"agree": 3, "disagree": 0}, "mean_difference": -0.5, "mean_absolute_difference_as_percent_of_the_mean_size": 1.2, "mean_absolute_difference_in_changes_between_members_as_percent_of_their_mean_size": 2.6}, "PBEsol against r²SCAN+rVV10": {"on_each_member's_sign": {"agree": 2, "disagree": 0}, "on_each_pair's_order": {"agree": 1, "disagree": 0}, "mean_difference": -26.6, "mean_absolute_difference_as_percent_of_the_mean_size": 53.6, "mean_absolute_difference_in_changes_between_members_as_percent_of_their_mean_size": 30.2}}}, {"quantity": "the barrier on the lowest free path found, in meV per formula unit", "methods_and_checks": ["DFT, from structures that the learned potential PET-MAD proposed. Each semilocal functional has its own relaxations, and any other method is a single point on those of r²SCAN+rVV10. A barrier is its top over the starting state, so it leaves out the larger climb from any lower structure on the way. On a free path the rows of atoms needn't reverse in step, so its barrier depends on the cell's size. The main method is r²SCAN+rVV10. The other methods have only the saddle that is highest in the main one. Barriers have no measured values. The nearest checks against measurements follow, for r²SCAN+rVV10. The steepest slope of a uniform reversal's energy against its polarisation, in stress-free cells, against alloy films' coercive fields: 4.0 times as large on 9 values (mark 50%). This missed our marks. In clamped AlScN it's 6 times. Films switch by nuclei and moving walls. That slope's relative changes, against those of coercive fields: the changes are 39% off; 12 of 14 go the right way. This met our marks."], "members": [{"member": "Mg", "note": "The wurtzite phase isn't kept in PBEsol and LDA.", "r²SCAN+rVV10": 17.3, "r²SCAN": 25.7, "HSE06": 16.4}, {"member": "Ca", "r²SCAN+rVV10": 38.1, "r²SCAN": 43.0, "PBEsol": 20.3, "LDA": 13.7, "HSE06": 37.6}, {"member": "Zn", "r²SCAN+rVV10": 38.4, "r²SCAN": 45.8, "PBEsol": 16.1, "LDA": 9.5, "HSE06": 37.2}], "agreement": {"margin": 2.0, "all methods": {"on_each_member's_sign": {"agree": 3, "disagree": 0}, "on_each_pair's_order": {"agree": 2, "disagree": 1}}, "r²SCAN against r²SCAN+rVV10": {"on_each_member's_sign": {"agree": 3, "disagree": 0}, "on_each_pair's_order": {"agree": 2, "disagree": 0, "too_close_to_tell": 1}, "mean_difference": 6.9, "mean_absolute_difference_as_percent_of_the_mean_size": 22.1, "mean_absolute_difference_in_changes_between_members_as_percent_of_their_mean_size": 16.6}, "HSE06 against r²SCAN+rVV10": {"on_each_member's_sign": {"agree": 3, "disagree": 0}, "on_each_pair's_order": {"agree": 2, "disagree": 0, "too_close_to_tell": 1}, "mean_difference": -0.867, "mean_absolute_difference_as_percent_of_the_mean_size": 2.8, "mean_absolute_difference_in_changes_between_members_as_percent_of_their_mean_size": 3.3}, "PBEsol against r²SCAN+rVV10": {"on_each_member's_sign": {"agree": 2, "disagree": 0}, "on_each_pair's_order": {"agree": 0, "disagree": 0, "too_close_to_tell": 1}, "mean_difference": -20.0, "mean_absolute_difference_as_percent_of_the_mean_size": 52.4, "mean_absolute_difference_in_changes_between_members_as_percent_of_their_mean_size": null}, "LDA against r²SCAN+rVV10": {"on_each_member's_sign": {"agree": 2, "disagree": 0}, "on_each_pair's_order": {"agree": 0, "disagree": 0, "too_close_to_tell": 1}, "mean_difference": -26.6, "mean_absolute_difference_as_percent_of_the_mean_size": 69.7, "mean_absolute_difference_in_changes_between_members_as_percent_of_their_mean_size": null}}}, {"quantity": "the polarisation that reverses by the layered hexagonal structure, in μC/cm²", "methods_and_checks": ["DFT, from structures that the learned potential PET-MAD proposed. Each semilocal functional has its own relaxations, and any other method is a single point on those of r²SCAN+rVV10. The nearest checks against measurements follow, for r²SCAN+rVV10. The polarisation, against the remanent one of AlScN, AlBN, AlYN, AlGdN, GaScN and ZnMgO films: 7% off on 15 values (mark 10%); the changes are 37% off; 6 of 6 go the right way. This met our marks."], "members": [{"member": "Mg", "note": "The wurtzite phase isn't kept in PBEsol and LDA.", "r²SCAN+rVV10": 86.9, "r²SCAN": 92.3}, {"member": "Ca", "r²SCAN+rVV10": 89.5, "r²SCAN": 92.1, "PBEsol": 80.5, "LDA": 64.7}, {"member": "Zn", "r²SCAN+rVV10": 95.7, "r²SCAN": 98.3, "PBEsol": 88.5, "LDA": 80.7}], "agreement": {"margin": 0.3, "all methods": {"on_each_member's_sign": {"agree": 3, "disagree": 0}, "on_each_pair's_order": {"agree": 2, "disagree": 0, "too_close_to_tell": 1}}, "r²SCAN against r²SCAN+rVV10": {"on_each_member's_sign": {"agree": 3, "disagree": 0}, "on_each_pair's_order": {"agree": 2, "disagree": 0, "too_close_to_tell": 1}, "mean_difference": 3.53, "mean_absolute_difference_as_percent_of_the_mean_size": 3.9, "mean_absolute_difference_in_changes_between_members_as_percent_of_their_mean_size": 31.8}, "PBEsol against r²SCAN+rVV10": {"on_each_member's_sign": {"agree": 2, "disagree": 0}, "on_each_pair's_order": {"agree": 1, "disagree": 0}, "mean_difference": -8.1, "mean_absolute_difference_as_percent_of_the_mean_size": 8.7, "mean_absolute_difference_in_changes_between_members_as_percent_of_their_mean_size": 29.0}, "LDA against r²SCAN+rVV10": {"on_each_member's_sign": {"agree": 2, "disagree": 0}, "on_each_pair's_order": {"agree": 1, "disagree": 0}, "mean_difference": -19.9, "mean_absolute_difference_as_percent_of_the_mean_size": 21.5, "mean_absolute_difference_in_changes_between_members_as_percent_of_their_mean_size": 158.1}}}]}